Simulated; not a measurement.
{"subject": "Diffusion of P along the Σ27 (115)[1-10] symmetric tilt boundary of Cu (fcc)", "series": ["Solutes and the host's own atoms diffusing along the Σ27 (115)[1-10] symmetric tilt boundary of Cu (fcc), in which the moving element changes", "Diffusion of P along grain boundaries of Cu (fcc), in which the boundary changes", "Diffusion of P along the Σ27 (115)[1-10] symmetric tilt boundary of metals, in which the host changes"], "method": "Plane-wave PAW r²SCAN, at a cutoff of 450 eV, with no spin–orbit coupling, zero-point energy, tunnelling or entropy. The periodic cell has 216 sites and one defect, 7.6 Å from its images. Its size is fixed, as are the atoms at its second boundary, 12.5 Å away. The perfect crystal's cell has 108 sites, and meshes that are about as dense. A learned potential proposed the defect's forms and the hops between them, some of several atoms at once, within about 4.5 Å of the boundary. An optimiser of ours then relaxed on r²SCAN's forces the forms that might be lowest, and the forms and saddles of the lowest routes, aiming at 0.03 eV/Å, on 3 k-points and with a Gaussian smearing of 0.25 eV. Those runs had no spin. It passed by those of the host's hops that the potential, corrected by the case's DFT results, put about 0.3 eV or more under their route's top. For some lesser hop it found only a path that stays under the route's top, and no saddle. Hops in which atoms pass from site to site in a ring round the cell were left out. Each relaxed hop was traced from end to end, in steps that move no atom by more than about 1 Å, so a short one may have no points but its ends and its top. No frequencies were calculated. Each energy is a single point on 24 k-points, with a search for lower electronic states, extrapolated from a smearing of 0.15 eV. There the program solves a few k-points and interpolates to the rest, and the search's trials take a coarser mesh. The other methods are such single points on r²SCAN's deciding structures, on 24 k-points, scaled to their own volume of Cu: PBEsol (360 eV, lengths × 0.9964) and RPBE (360 eV, lengths × 1.0269). Lengths, charges and moments are r²SCAN's. A route is a chain of hops that carries P on without end, at least partly along the named direction, and its migration barrier is its highest point over that defect's lowest form. A guest and its vacancy or extra atom travel together, within about half the cell's width, so routes on which they part are left out. Each activation energy counts from the lowest state in its own cell, so where the boundary binds the mover it can have a higher one than the crystal and still carry more. An activation energy adds the cost of forming that defect from the lowest state of P in the same cell, with the host's atoms taken from or given to the perfect crystal.", "known_errors": "In random cases without a gap, a second search, twice as hard and on another potential, changed the easiest direction's value by 0.03 eV on average (2% of the mean value), and by over 0.1 eV in 4 of 32, and the other direction's by 0.02 eV on average (1% of the mean value), and by over 0.1 eV in 3 of 32. In tests, mostly of metals' grain boundaries, a new search in a cell of about twice the area changed the easiest direction's value by 0.15 eV on average (8% of the mean value), and by over 0.1 eV in 7 of 12, and the other direction's by 0.13 eV on average (6% of the mean value), and by over 0.1 eV in 3 of 11. One ordered boundary or interface at 0 K isn't a real one, which is more disordered and has many routes.", "lab_check": "This sort missed its lab check, of activation energies in metals. Differences between guests in one metal were off by 0.41 eV, or 148% of their measured size. Differences between metals' self-diffusion were off by 0.50 eV, or 54% of their measured size. Most guests' measurements are of the triple product, which includes segregation, and were compared with the route's top over the guest in the perfect crystal. The median of three of our higher-energy boundaries stood for a polycrystal. Each was taken in its easiest direction, though a real polycrystal needs the harder ones too.", "clean_boundary": {"method": "r²SCAN", "crystal": "fcc", "sigma": 27, "disorientation_deg": 31.59, "energy_J_m2": 0.767, "excess_volume_A": 0.1, "work_of_separation_J_m2": 3.08, "roomiest_hole_radius_A": 1.9, "roomiest_hole_radius_in_the_bulk_A": 1.79, "repeat_in_coincidence_cells": 2, "found_by": "A search of 4,129 trials on interatomic potentials, ranked by the learned PET-MAD, varied the grains' slide, the boundary's number of atoms and its repeat, at the crystal's composition. r²SCAN relaxed the lowest candidates, and this is the lowest of those that ended soundly, or the simplest that ties with it. Another form lies within 3% of its energy."}, "in_the_perfect_crystal": [{"defect": "P on a site", "searched": {"PET-MAD": {"starts": 5, "forms": 1}, "r²SCAN": {"forms": 1}}, "forms": [{"form": "A", "P": {"neighbours_A": {"Cu": [2.53, 2.53, 2.53, 2.53, 2.53, 2.53, 2.53, 2.53, 2.53, 2.53, 2.53, 2.53]}, "next_atom_beyond_those_A": 3.6, "Voronoi_volume_A3": 11.4, "from_the_nearest_Cu_site_A": 0.0, "Bader_charge_e": -0.57}, "over_the_lowest_form_eV": {"r²SCAN": 0.0}}], "lowest_form_over_the_lowest_state_of_P_here_eV": {"r²SCAN": 0.0, "PBEsol": 0.0, "RPBE": 0.0}}, {"defect": "P in place of Cu, with one Cu vacancy", "searched": {"PET-MAD": {"starts": 20, "forms": 5, "paths": 9}, "r²SCAN": {"forms": 1, "paths": 2}}, "forms": [{"form": "A", "P": {"neighbours_A": {"Cu": [2.48, 2.48, 2.48, 2.48, 2.5, 2.53, 2.53, 2.53, 2.53, 2.53, 2.54]}, "next_atom_beyond_those_A": 3.59, "Voronoi_volume_A3": 12.0, "from_the_nearest_Cu_site_A": 0.01, "Bader_charge_e": -0.57}, "emptiest_Cu_site_before_it_was_emptied": {"neighbours_A": {"Cu": [2.53, 2.53, 2.53, 2.53, 2.53, 2.53, 2.53, 2.53, 2.53, 2.53, 2.53, 2.53]}, "next_atom_beyond_those_A": 3.58, "Voronoi_volume_A3": 11.4}, "nearest_atom_to_that_site_now_A": 2.47, "P_to_that_A": 2.52, "over_the_lowest_form_eV": {"r²SCAN": 0.0}}], "lowest_form_over_the_lowest_state_of_P_here_eV": {"r²SCAN": 0.89, "PBEsol": 1.01, "RPBE": 0.78}, "main_hops": [{"hop": 1, "between_forms": ["A", "A"], "atoms_that_move_A": [["P", 2.52]], "P_at_the_top": {"neighbours_A": {"Cu": [2.25, 2.25, 2.26, 2.26]}, "next_atom_beyond_those_A": 2.73, "Voronoi_volume_A3": 14.1, "Bader_charge_e": -0.41}, "top_over_its_two_ends_eV": {"r²SCAN": [0.6, 0.6]}, "top_over_the_lowest_form_eV": {"r²SCAN": 0.6}}, {"hop": 2, "between_forms": ["A", "A"], "atoms_that_move_A": [["Cu", 2.42]], "Cu_at_the_top": {"neighbours_A": {"P": [2.25], "Cu": [2.34, 2.36, 2.37, 2.68, 2.68, 2.79, 2.79]}, "next_atom_beyond_those_A": 3.22, "Voronoi_volume_A3": 14.4, "Bader_charge_e": 0.15}, "top_over_its_two_ends_eV": {"r²SCAN": [0.62, 0.62]}, "top_over_the_lowest_form_eV": {"r²SCAN": 0.62}}], "lowest_route_in_any_direction": {"hops_in_a_repeat": 4, "repeat_A": 2.53, "highest_hop": 2, "migration_barrier_eV": {"r²SCAN": 0.62, "PBEsol": 0.63, "RPBE": 0.51}}}, {"defect": "P as an interstitial, or on a site beside an interstitial Cu atom", "searched": {"PET-MAD": {"starts": 59, "forms": 5, "paths": 168}, "r²SCAN": {"forms": 1, "paths": 1, "further_tops_looked_at": 1}}, "forms": [{"form": "A", "P": {"neighbours_A": {"Cu": [2.06, 2.15, 2.15, 2.15, 2.16, 2.39]}, "next_atom_beyond_those_A": 2.72, "Voronoi_volume_A3": 9.7, "from_the_nearest_Cu_site_A": 1.21, "Bader_charge_e": -0.44}, "host_atoms_well_off_their_sites": 1, "over_the_lowest_form_eV": {"r²SCAN": 0.0}}], "lowest_form_over_the_lowest_state_of_P_here_eV": {"r²SCAN": 2.29, "PBEsol": 2.41, "RPBE": 1.87}, "main_hops": [{"hop": 1, "between_forms": ["A", "A"], "atoms_that_move_A": [["P", 1.71], ["Cu", 1.21]], "P_at_the_top": {"neighbours_A": {"Cu": [2.02, 2.02, 2.27, 2.27, 2.28, 2.28]}, "next_atom_beyond_those_A": 2.79, "Voronoi_volume_A3": 9.8, "Bader_charge_e": -0.4}, "top_over_its_two_ends_eV": {"r²SCAN": [0.63, 0.63]}, "top_over_the_lowest_form_eV": {"r²SCAN": 0.63}}], "lowest_route_in_any_direction": {"hops_in_a_repeat": 2, "repeat_A": 2.53, "highest_hop": 1, "migration_barrier_eV": {"r²SCAN": 0.63, "PBEsol": 0.64, "RPBE": 0.55}}}], "at_the_boundary": [{"defect": "P on a site", "searched": {"PET-MAD": {"starts": 29, "forms": 13}, "r²SCAN": {"forms": 6}}, "forms": [{"form": "A", "P": {"height_A": 1.36, "neighbours_A": {"Cu": [2.45, 2.45, 2.45, 2.45, 2.47, 2.48, 2.48, 2.49, 2.49, 2.54, 2.55]}, "next_atom_beyond_those_A": 3.41, "Voronoi_volume_A3": 11.3, "from_the_nearest_Cu_site_A": 0.04, "Bader_charge_e": -0.55}, "over_the_lowest_form_eV": {"r²SCAN": 0.0}}, {"form": "B", "P": {"height_A": 0.82, "neighbours_A": {"Cu": [2.37, 2.38, 2.4, 2.4, 2.47, 2.48, 2.49, 2.55, 2.55, 2.59, 2.6]}, "next_atom_beyond_those_A": 3.16, "Voronoi_volume_A3": 11.1, "from_the_nearest_Cu_site_A": 0.16, "Bader_charge_e": -0.57}, "over_the_lowest_form_eV": {"r²SCAN": 0.01}}, {"form": "C", "P": {"height_A": 3.07, "neighbours_A": {"Cu": [2.38, 2.43, 2.44, 2.45, 2.47, 2.47, 2.49, 2.53, 2.54, 2.54, 2.55]}, "next_atom_beyond_those_A": 3.4, "Voronoi_volume_A3": 11.3, "from_the_nearest_Cu_site_A": 0.05, "Bader_charge_e": -0.54}, "over_the_lowest_form_eV": {"r²SCAN": 0.04}}], "lowest_form_over_the_lowest_state_of_P_here_eV": {"r²SCAN": 0.0, "PBEsol": 0.0, "RPBE": 0.0}}, {"defect": "P in place of Cu, with one Cu vacancy", "searched": {"PET-MAD": {"starts": 292, "forms": 264, "paths": 320}, "r²SCAN": {"forms": 24, "paths": 20, "further_tops_looked_at": 14}}, "forms": [{"form": "A", "P": {"height_A": 0.89, "neighbours_A": {"Cu": [2.3, 2.32, 2.38, 2.38, 2.43, 2.43, 2.46, 2.53, 2.53, 2.59]}, "next_atom_beyond_those_A": 3.31, "Voronoi_volume_A3": 11.1, "from_the_nearest_Cu_site_A": 0.24, "Bader_charge_e": -0.58}, "emptiest_Cu_site_before_it_was_emptied": {"height_A": 0.72, "neighbours_A": {"Cu": [2.41, 2.41, 2.43, 2.43, 2.53, 2.53, 2.53, 2.53, 2.56, 2.56, 2.57, 2.86]}, "next_atom_beyond_those_A": 3.36, "Voronoi_volume_A3": 11.3}, "nearest_atom_to_that_site_now_A": 2.21, "P_to_that_A": 2.55, "over_the_lowest_form_eV": {"r²SCAN": 0.0}}, {"form": "B", "P": {"height_A": 1.32, "neighbours_A": {"Cu": [2.38, 2.41, 2.41, 2.41, 2.41, 2.44, 2.46, 2.46, 2.54, 2.55]}, "next_atom_beyond_those_A": 3.3, "Voronoi_volume_A3": 11.5, "from_the_nearest_Cu_site_A": 0.09, "Bader_charge_e": -0.56}, "emptiest_Cu_site_before_it_was_emptied": {"height_A": 3.82, "neighbours_A": {"Cu": [2.41, 2.45, 2.46, 2.46, 2.47, 2.47, 2.47, 2.49, 2.49, 2.53, 2.53]}, "next_atom_beyond_those_A": 3.49, "Voronoi_volume_A3": 11.2}, "nearest_atom_to_that_site_now_A": 2.18, "P_to_that_A": 2.54, "over_the_lowest_form_eV": {"r²SCAN": 0.02}}, {"form": "C", "P": {"height_A": 1.29, "neighbours_A": {"Cu": [2.37, 2.39, 2.39, 2.41, 2.41, 2.42, 2.49, 2.49, 2.54, 2.54]}, "next_atom_beyond_those_A": 3.39, "Voronoi_volume_A3": 11.5, "from_the_nearest_Cu_site_A": 0.11, "Bader_charge_e": -0.56}, "emptiest_Cu_site_before_it_was_emptied": {"height_A": 3.09, "neighbours_A": {"Cu": [2.41, 2.48, 2.48, 2.48, 2.49, 2.49, 2.49, 2.52, 2.52, 2.53, 2.53]}, "next_atom_beyond_those_A": 3.35, "Voronoi_volume_A3": 11.5}, "nearest_atom_to_that_site_now_A": 2.15, "P_to_that_A": 2.55, "over_the_lowest_form_eV": {"r²SCAN": 0.05}}, {"form": "D", "P": {"height_A": 1.39, "neighbours_A": {"Cu": [2.35, 2.38, 2.4, 2.42, 2.43, 2.45, 2.45, 2.47, 2.51, 2.54]}, "next_atom_beyond_those_A": 3.33, "Voronoi_volume_A3": 11.6, "from_the_nearest_Cu_site_A": 0.06, "Bader_charge_e": -0.55}, "emptiest_Cu_site_before_it_was_emptied": {"height_A": 1.4, "neighbours_A": {"Cu": [2.47, 2.47, 2.47, 2.48, 2.48, 2.48, 2.49, 2.49, 2.51, 2.53, 2.53]}, "next_atom_beyond_those_A": 3.36, "Voronoi_volume_A3": 11.5}, "nearest_atom_to_that_site_now_A": 2.27, "P_to_that_A": 2.56, "over_the_lowest_form_eV": {"r²SCAN": 0.08}}, {"form": "E", "P": {"height_A": 1.34, "neighbours_A": {"Cu": [2.36, 2.42, 2.43, 2.43, 2.44, 2.45, 2.45, 2.48, 2.49, 2.61]}, "next_atom_beyond_those_A": 3.39, "Voronoi_volume_A3": 11.7, "from_the_nearest_Cu_site_A": 0.06, "Bader_charge_e": -0.55}, "emptiest_Cu_site_before_it_was_emptied": {"height_A": 0.96, "neighbours_A": {"Cu": [2.41, 2.41, 2.47, 2.47, 2.49, 2.49, 2.53, 2.53, 2.59, 2.59, 2.7, 2.7]}, "next_atom_beyond_those_A": 3.22, "Voronoi_volume_A3": 11.4}, "nearest_atom_to_that_site_now_A": 2.3, "P_to_that_A": 2.47, "over_the_lowest_form_eV": {"r²SCAN": 0.19}}, {"form": "F", "P": {"height_A": 0.85, "neighbours_A": {"Cu": [2.35, 2.36, 2.41, 2.41, 2.42, 2.42, 2.55, 2.56, 2.61, 2.62]}, "next_atom_beyond_those_A": 3.29, "Voronoi_volume_A3": 12.3, "from_the_nearest_Cu_site_A": 0.23, "Bader_charge_e": -0.54}, "emptiest_Cu_site_before_it_was_emptied": {"height_A": 1.01, "neighbours_A": {"Cu": [2.5, 2.5, 2.51, 2.52, 2.52, 2.53, 2.53, 2.57, 2.64, 2.64, 2.7, 2.7]}, "next_atom_beyond_those_A": 3.38, "Voronoi_volume_A3": 12.0}, "nearest_atom_to_that_site_now_A": 2.37, "P_to_that_A": 2.37, "over_the_lowest_form_eV": {"r²SCAN": 0.31}}, {"form": "G", "P": {"height_A": 0.23, "neighbours_A": {"Cu": [2.39, 2.43, 2.43, 2.44, 2.48, 2.5, 2.51, 2.52, 2.54, 2.58]}, "next_atom_beyond_those_A": 3.0, "Voronoi_volume_A3": 12.0, "from_the_nearest_Cu_site_A": 0.05, "Bader_charge_e": -0.58}, "emptiest_Cu_site_before_it_was_emptied": {"height_A": 1.01, "neighbours_A": {"Cu": [2.5, 2.5, 2.51, 2.52, 2.52, 2.53, 2.53, 2.57, 2.64, 2.64, 2.7, 2.7]}, "next_atom_beyond_those_A": 3.38, "Voronoi_volume_A3": 12.0}, "nearest_atom_to_that_site_now_A": 2.32, "P_to_that_A": 2.53, "over_the_lowest_form_eV": {"r²SCAN": 0.36}}, {"form": "H", "P": {"height_A": 0.77, "neighbours_A": {"Cu": [2.36, 2.36, 2.42, 2.42, 2.48, 2.48, 2.49, 2.55, 2.55, 2.61, 2.62]}, "next_atom_beyond_those_A": 3.05, "Voronoi_volume_A3": 11.2, "from_the_nearest_Cu_site_A": 0.14, "Bader_charge_e": -0.57}, "emptiest_Cu_site_before_it_was_emptied": {"height_A": 1.4, "neighbours_A": {"Cu": [2.47, 2.47, 2.47, 2.48, 2.48, 2.48, 2.49, 2.49, 2.51, 2.53, 2.53]}, "next_atom_beyond_those_A": 3.36, "Voronoi_volume_A3": 11.5}, "nearest_atom_to_that_site_now_A": 2.41, "P_to_that_A": 3.82, "over_the_lowest_form_eV": {"r²SCAN": 0.38}}, {"form": "I", "P": {"height_A": 1.3, "neighbours_A": {"Cu": [2.35, 2.4, 2.41, 2.41, 2.43, 2.45, 2.47, 2.56, 2.65]}, "next_atom_beyond_those_A": 3.12, "Voronoi_volume_A3": 12.3, "from_the_nearest_Cu_site_A": 0.4, "Bader_charge_e": -0.56}, "emptiest_Cu_site_before_it_was_emptied": {"height_A": 0.28, "neighbours_A": {"Cu": [2.45, 2.45, 2.49, 2.49, 2.52, 2.52, 2.53, 2.53, 2.53, 2.53, 2.64, 2.86]}, "next_atom_beyond_those_A": 3.22, "Voronoi_volume_A3": 11.5}, "nearest_atom_to_that_site_now_A": 2.31, "P_to_that_A": 2.43, "over_the_lowest_form_eV": {"r²SCAN": 0.41}}, {"form": "J", "P": {"height_A": 1.93, "neighbours_A": {"Cu": [2.2, 2.22, 2.36, 2.36, 2.37, 2.37, 2.41]}, "next_atom_beyond_those_A": 3.28, "Voronoi_volume_A3": 13.0, "from_the_nearest_Cu_site_A": 1.37, "Bader_charge_e": -0.46}, "emptiest_Cu_site_before_it_was_emptied": {"height_A": 1.4, "neighbours_A": {"Cu": [2.47, 2.47, 2.47, 2.48, 2.48, 2.48, 2.49, 2.49, 2.51, 2.53, 2.53]}, "next_atom_beyond_those_A": 3.36, "Voronoi_volume_A3": 11.5}, "nearest_atom_to_that_site_now_A": 1.39, "P_to_that_A": 1.39, "over_the_lowest_form_eV": {"r²SCAN": 0.42}}], "lowest_form_over_the_lowest_state_of_P_here_eV": {"r²SCAN": 0.58, "PBEsol": 0.69, "RPBE": 0.48}, "main_hops": [{"hop": 1, "between_forms": ["D", "J"], "atoms_that_move_A": [["P", 1.41]], "P_at_the_top": {"height_A": 1.72, "neighbours_A": {"Cu": [2.2, 2.24, 2.34, 2.34, 2.35]}, "next_atom_beyond_those_A": 2.7, "Voronoi_volume_A3": 13.2, "Bader_charge_e": -0.46}, "top_over_its_two_ends_eV": {"r²SCAN": [0.41, 0.08]}, "top_over_the_lowest_form_eV": {"r²SCAN": 0.5}}, {"hop": 2, "between_forms": ["E", "C"], "atoms_that_move_A": [["Cu", 2.22]], "Cu_at_the_top": {"height_A": 2.04, "neighbours_A": {"P": [2.3], "Cu": [2.33, 2.39, 2.4, 2.54, 2.63, 2.65, 2.83]}, "next_atom_beyond_those_A": 3.04, "Voronoi_volume_A3": 13.9, "Bader_charge_e": 0.14}, "top_over_its_two_ends_eV": {"r²SCAN": [0.31, 0.45]}, "top_over_the_lowest_form_eV": {"r²SCAN": 0.5}}, {"hop": 3, "between_forms": ["D", "E"], "atoms_that_move_A": [["Cu", 2.1]], "Cu_at_the_top": {"height_A": 1.09, "neighbours_A": {"P": [2.23], "Cu": [2.4, 2.42, 2.43, 2.6, 2.64, 2.72]}, "next_atom_beyond_those_A": 2.91, "Voronoi_volume_A3": 14.2, "Bader_charge_e": 0.14}, "top_over_its_two_ends_eV": {"r²SCAN": [0.44, 0.33]}, "top_over_the_lowest_form_eV": {"r²SCAN": 0.53}}, {"hop": 4, "between_forms": ["I", "G"], "atoms_that_move_A": [["P", 2.44]], "P_at_the_top": {"height_A": 1.08, "neighbours_A": {"Cu": [2.24, 2.26, 2.27, 2.3, 2.42, 2.61, 2.78]}, "next_atom_beyond_those_A": 3.12, "Voronoi_volume_A3": 13.8, "Bader_charge_e": -0.48}, "top_over_its_two_ends_eV": {"r²SCAN": [0.31, 0.37]}, "top_over_the_lowest_form_eV": {"r²SCAN": 0.72}}, {"hop": 5, "between_forms": ["one that isn't listed", "I"], "atoms_that_move_A": [["Cu", 2.15]], "Cu_at_the_top": {"height_A": 0.87, "neighbours_A": {"P": [2.24], "Cu": [2.36, 2.44, 2.45, 2.54, 2.71, 2.82]}, "next_atom_beyond_those_A": 2.93, "Voronoi_volume_A3": 14.5, "Bader_charge_e": 0.14}, "top_over_the_lowest_form_eV": {"r²SCAN": 0.76}}, {"hop": 6, "between_forms": ["one that isn't listed", "one that isn't listed"], "atoms_that_move_A": [["Cu", 2.09]], "Cu_at_the_top": {"height_A": 0.02, "neighbours_A": {"Cu": [2.32, 2.33], "P": [2.4]}, "next_atom_beyond_those_A": 2.65, "Voronoi_volume_A3": 14.6, "Bader_charge_e": 0.18}, "top_over_the_lowest_form_eV": {"r²SCAN": 0.76}}, {"hop": 7, "between_forms": ["one that isn't listed", "one that isn't listed"], "atoms_that_move_A": [["Cu", 2.54]], "Cu_at_the_top": {"height_A": 1.59, "neighbours_A": {"Cu": [2.33, 2.35, 2.44, 2.53, 2.55, 2.55, 2.58, 2.71], "P": [2.65]}, "next_atom_beyond_those_A": 3.12, "Voronoi_volume_A3": 13.6, "Bader_charge_e": 0.1}, "top_over_the_lowest_form_eV": {"r²SCAN": 0.76}}, {"hop": 8, "between_forms": ["F", "H"], "atoms_that_move_A": [["Cu", 2.35]], "Cu_at_the_top": {"height_A": 0.34, "neighbours_A": {"Cu": [2.42, 2.42, 2.44, 2.44, 2.65, 2.65, 2.91, 2.92], "P": [2.59]}, "next_atom_beyond_those_A": 3.05, "Voronoi_volume_A3": 14.8, "Bader_charge_e": 0.13}, "top_over_its_two_ends_eV": {"r²SCAN": [0.46, 0.39]}, "top_over_the_lowest_form_eV": {"r²SCAN": 0.77}}], "lowest_route_along_[1-10]": {"hops_in_a_repeat": 6, "repeat_A": {"[1-10]": 2.53, "[55-2]": 0.0}, "highest_hop": 3, "migration_barrier_eV": {"r²SCAN": 0.53, "PBEsol": 0.51, "RPBE": 0.45}}, "lowest_route_along_[55-2]": {"hops_in_a_repeat": 32, "repeat_A": {"[1-10]": 0.0, "[55-2]": 13.14}, "highest_hop": 8, "migration_barrier_eV": {"r²SCAN": 0.77, "PBEsol": 0.8, "RPBE": 0.71}}}, {"defect": "P as an interstitial, or on a site beside an interstitial Cu atom", "searched": {"PET-MAD": {"starts": 181, "forms": 50, "paths": 619}, "r²SCAN": {"forms": 11, "paths": 10, "further_tops_looked_at": 24}}, "forms": [{"form": "A", "P": {"height_A": 0.17, "neighbours_A": {"Cu": [2.18, 2.18, 2.19, 2.28, 2.28, 2.3, 2.31, 2.64, 2.66]}, "next_atom_beyond_those_A": 3.19, "Voronoi_volume_A3": 9.9, "from_the_nearest_Cu_site_A": 1.4, "Bader_charge_e": -0.54}, "host_atoms_well_off_their_sites": 1, "over_the_lowest_form_eV": {"r²SCAN": 0.0}}, {"form": "B", "P": {"height_A": 1.62, "neighbours_A": {"Cu": [2.15, 2.17, 2.23, 2.29, 2.32, 2.34, 2.35]}, "next_atom_beyond_those_A": 2.75, "Voronoi_volume_A3": 10.4, "from_the_nearest_Cu_site_A": 1.24, "Bader_charge_e": -0.51}, "host_atoms_well_off_their_sites": 1, "over_the_lowest_form_eV": {"r²SCAN": 0.29}}, {"form": "C", "P": {"height_A": 2.34, "neighbours_A": {"Cu": [2.19, 2.19, 2.23, 2.23, 2.26, 2.26, 2.31, 2.42]}, "next_atom_beyond_those_A": 3.01, "Voronoi_volume_A3": 9.8, "from_the_nearest_Cu_site_A": 1.64, "Bader_charge_e": -0.53}, "host_atoms_well_off_their_sites": 2, "over_the_lowest_form_eV": {"r²SCAN": 0.54}}], "lowest_form_over_the_lowest_state_of_P_here_eV": {"r²SCAN": 0.54, "PBEsol": 0.66, "RPBE": 0.41}, "main_hops": [{"hop": 1, "between_forms": ["B", "B"], "atoms_that_move_A": [["P", 1.99], ["Cu", 1.29], ["Cu", 1.29]], "P_at_the_top": {"height_A": 1.67, "neighbours_A": {"Cu": [2.09, 2.15, 2.22, 2.23, 2.46, 2.47, 2.49]}, "next_atom_beyond_those_A": 2.95, "Voronoi_volume_A3": 10.8, "Bader_charge_e": -0.47}, "top_over_its_two_ends_eV": {"r²SCAN": [0.42, 0.42]}, "top_over_the_lowest_form_eV": {"r²SCAN": 0.71}}, {"hop": 2, "between_forms": ["one that isn't listed", "one that isn't listed"], "atoms_that_move_A": [["P", 1.93], ["Cu", 1.52], ["Cu", 1.18], ["Cu", 0.93], ["Cu", 0.92]], "P_at_the_top": {"height_A": 0.39, "neighbours_A": {"Cu": [2.11, 2.14, 2.2, 2.22, 2.26, 2.36, 2.4]}, "next_atom_beyond_those_A": 2.68, "Voronoi_volume_A3": 10.0, "Bader_charge_e": -0.48}, "top_over_the_lowest_form_eV": {"r²SCAN": 1.3}}, {"hop": 3, "between_forms": ["one that isn't listed", "one that isn't listed"], "atoms_that_move_A": [["P", 2.44], ["Cu", 2.04], ["Cu", 1.69]], "P_at_the_top": {"height_A": 0.26, "neighbours_A": {"Cu": [2.09, 2.09, 2.2, 2.26, 2.26, 2.36, 2.52, 2.58]}, "next_atom_beyond_those_A": 2.78, "Voronoi_volume_A3": 9.9, "Bader_charge_e": -0.49}, "top_over_the_lowest_form_eV": {"r²SCAN": 1.31}}, {"hop": 4, "between_forms": ["A", "C"], "atoms_that_move_A": [["P", 2.61]], "P_at_the_top": {"height_A": 2.26, "neighbours_A": {"Cu": [2.11, 2.19, 2.25, 2.25, 2.31, 2.33, 2.34, 2.35]}, "next_atom_beyond_those_A": 3.06, "Voronoi_volume_A3": 10.2, "Bader_charge_e": -0.52}, "top_over_its_two_ends_eV": {"r²SCAN": [1.39, 0.85]}, "top_over_the_lowest_form_eV": {"r²SCAN": 1.39}}, {"hop": 5, "between_forms": ["A", "one that isn't listed"], "atoms_that_move_A": [["P", 2.54], ["Cu", 1.93]], "P_at_the_top": {"height_A": 0.55, "neighbours_A": {"Cu": [2.19, 2.24, 2.29, 2.3, 2.32]}, "next_atom_beyond_those_A": 2.55, "Voronoi_volume_A3": 12.1, "Bader_charge_e": -0.48}, "top_over_the_lowest_form_eV": {"r²SCAN": 1.4}}], "lowest_route_along_[1-10]": {"hops_in_a_repeat": 2, "repeat_A": {"[1-10]": 2.53, "[55-2]": 0.0}, "highest_hop": 1, "migration_barrier_eV": {"r²SCAN": 0.71, "PBEsol": 0.71, "RPBE": 0.61}}, "lowest_route_along_[55-2]": {"highest_hop": 5, "migration_barrier_eV": {"r²SCAN": 1.4, "PBEsol": 1.48, "RPBE": 1.28}}}], "result": {"in the perfect crystal": {"carried_in_r²SCAN_by": "P in place of Cu, with one Cu vacancy", "activation_energy_eV": {"r²SCAN": 1.5, "PBEsol": 1.64, "RPBE": 1.29}}, "along [1-10]": {"carried_in_r²SCAN_by": "P in place of Cu, with one Cu vacancy", "activation_energy_eV": {"r²SCAN": 1.1, "PBEsol": 1.2, "RPBE": 0.93}}, "along [55-2]": {"carried_in_r²SCAN_by": "P in place of Cu, with one Cu vacancy", "activation_energy_eV": {"r²SCAN": 1.35, "PBEsol": 1.49, "RPBE": 1.19}}, "segregation_energy_eV_negative_if_bound": {"r²SCAN": -0.28, "PBEsol": -0.27, "RPBE": -0.23}, "easiest_top_over_the_lowest_state_in_the_perfect_crystal_eV": {"r²SCAN": 0.83, "PBEsol": 0.93, "RPBE": 0.69}, "easiest_direction_less_the_perfect_crystal_eV": {"r²SCAN": -0.4, "PBEsol": -0.44, "RPBE": -0.36}, "agreement": "The methods agree on the sign. In r²SCAN, PBEsol and RPBE the activation energy is lower along the boundary. They span 0.08 eV, or 18% of the largest.", "with_the_segregation_energy_counted": {"about": "That difference plus the segregation energy is the change in the activation energy of the flux of P, while it's dilute and in equilibrium with the perfect crystal. A strongly bound one soon fills its sites, and then gains less.", "easiest_direction_less_the_perfect_crystal_eV": {"r²SCAN": -0.68, "PBEsol": -0.71, "RPBE": -0.6}, "agreement": "The methods agree on the sign. In r²SCAN, PBEsol and RPBE that flux has a lower activation energy along the boundary. They span 0.11 eV, or 15% of the largest."}, "log10_rates": {"about": "The common logarithm of (kT/h) exp(−E/kT), per second, with that activation energy as E. The prefactor is assumed, and entropies and correlation are left out, so it may be off by a few powers of ten.", "at_100_C": {"easiest direction": {"r²SCAN": -2.0, "PBEsol": -3.3, "RPBE": 0.3, "spread": 3.6}, "perfect crystal": {"r²SCAN": -7.4, "PBEsol": -9.3, "RPBE": -4.5, "spread": 4.8}}, "at_400_C": {"easiest direction": {"r²SCAN": 4.9, "PBEsol": 4.2, "RPBE": 6.2, "spread": 2.0}, "perfect crystal": {"r²SCAN": 1.9, "PBEsol": 0.9, "RPBE": 3.5, "spread": 2.6}}}}, "structures": {"of": "P in place of Cu, with one Cu vacancy, at the boundary, relaxed in r²SCAN", "cell_A": [[7.5851, 0.0, 0.0], [0.0, 13.1378, 0.0], [0.0, 0.0, 24.9664]], "boundary_at_z_A": 12.48, "symbols": "Cu Cu Cu Cu Cu Cu Cu Cu Cu Cu Cu Cu Cu Cu Cu Cu Cu Cu Cu Cu Cu Cu Cu Cu Cu Cu Cu Cu Cu Cu Cu Cu Cu Cu Cu Cu Cu Cu Cu Cu Cu Cu Cu Cu Cu Cu Cu Cu Cu Cu Cu Cu Cu Cu Cu Cu Cu Cu Cu Cu Cu Cu Cu Cu Cu Cu Cu Cu Cu Cu Cu Cu Cu Cu Cu Cu Cu Cu Cu Cu Cu Cu Cu Cu Cu Cu Cu Cu Cu Cu Cu Cu Cu Cu Cu Cu Cu Cu Cu Cu Cu Cu Cu Cu Cu Cu Cu Cu Cu Cu Cu Cu Cu Cu Cu Cu Cu Cu Cu Cu Cu Cu Cu Cu Cu Cu Cu Cu Cu Cu Cu Cu Cu Cu Cu Cu Cu Cu Cu Cu Cu Cu Cu Cu Cu Cu Cu Cu Cu Cu Cu Cu Cu Cu Cu Cu Cu Cu Cu Cu Cu Cu Cu Cu Cu Cu Cu Cu Cu Cu Cu Cu Cu Cu Cu Cu Cu Cu Cu Cu Cu Cu Cu Cu Cu Cu Cu Cu Cu Cu Cu Cu Cu Cu Cu Cu Cu Cu Cu Cu Cu Cu Cu Cu Cu Cu Cu Cu Cu Cu Cu Cu Cu Cu P", "lowest_form_A": [[0.0, 7.56, 0.28], [1.26, 2.94, 0.72], [0.0, 10.71, 0.96], [1.26, 5.5, 1.0], [1.26, 12.79, 1.4], [1.26, 6.22, 23.57], [1.26, 12.07, 23.96], [0.0, 4.14, 24.01], [1.26, 9.51, 24.25], [0.0, 0.99, 24.68], [2.53, 7.56, 0.28], [3.79, 2.94, 0.72], [2.53, 10.71, 0.96], [3.79, 5.5, 1.0], [3.79, 12.79, 1.4], [3.79, 6.22, 23.57], [3.79, 12.07, 23.96], [2.53, 4.14, 24.01], [3.79, 9.51, 24.25], [2.53, 0.99, 24.68], [5.06, 7.56, 0.28], [6.32, 2.94, 0.72], [5.06, 10.71, 0.96], [6.32, 5.5, 1.0], [6.32, 12.79, 1.4], [6.32, 6.22, 23.57], [6.32, 12.07, 23.96], [5.06, 4.14, 24.01], [6.32, 9.51, 24.25], [5.06, 0.99, 24.68], [1.26, 8.71, 2.04], [0.0, 1.58, 2.29], [-0.0, 4.08, 2.64], [-0.0, 6.67, 3.02], [1.26, 10.95, 3.08], [1.27, 0.1, 3.81], [-0.0, 9.12, 4.18], [1.26, 2.52, 4.23], [1.26, 4.96, 4.61], [-0.0, 11.58, 5.16], [1.25, 7.32, 5.27], [-0.0, 0.86, 5.8], [1.25, 9.82, 6.27], [-0.01, 3.25, 6.24], [-0.02, 5.64, 6.69], [1.26, 12.31, 7.24], [-0.02, 8.05, 7.36], [1.26, 1.54, 7.84], [1.26, 4.0, 8.22], [-0.01, 10.52, 8.36], [1.26, 6.4, 8.7], [1.25, 8.69, 9.44], [-0.01, 12.95, 9.47], [-0.02, 2.4, 9.78], [0.0, 4.92, 10.19], [1.25, 10.93, 10.52], [1.26, 6.86, 11.12], [1.26, 1.04, 11.45], [-0.02, 8.9, 11.59], [-0.01, 12.16, 12.23], [-0.01, 5.41, 12.74], [1.25, 10.18, 13.2], [0.01, 2.65, 13.45], [1.25, 7.51, 13.54], [1.26, 0.48, 13.85], [1.26, 4.61, 14.7], [-0.02, 11.62, 14.72], [-0.02, 9.08, 15.1], [-0.02, 6.56, 15.59], [1.26, 2.26, 15.55], [1.25, 13.08, 16.26], [-0.02, 4.02, 16.74], [1.25, 10.66, 16.68], [1.25, 8.25, 17.11], [-0.02, 1.56, 17.62], [1.26, 5.86, 17.76], [-0.02, 12.28, 18.26], [1.25, 3.28, 18.78], [-0.01, 9.91, 18.71], [-0.0, 7.52, 19.17], [1.25, 0.78, 19.71], [0.0, 5.08, 19.81], [1.26, 11.57, 20.34], [1.26, 9.14, 20.72], [-0.0, 2.56, 20.83], [1.27, 6.72, 21.15], [1.27, 4.41, 21.88], [-0.0, 0.12, 21.96], [-0.0, 10.67, 22.32], [0.0, 8.17, 22.67], [1.26, 2.16, 22.95], [3.79, 8.7, 2.04], [2.53, 1.58, 2.29], [2.53, 4.08, 2.64], [2.52, 6.67, 3.02], [3.79, 10.95, 3.08], [3.8, 0.1, 3.81], [2.52, 9.12, 4.18], [3.79, 2.52, 4.23], [3.79, 4.96, 4.61], [2.53, 11.58, 5.16], [3.78, 7.32, 5.26], [2.52, 0.86, 5.8], [3.79, 9.82, 6.27], [2.52, 3.25, 6.23], [2.52, 5.65, 6.68], [3.78, 12.32, 7.24], [2.52, 8.05, 7.36], [3.77, 1.54, 7.86], [3.77, 3.98, 8.24], [2.52, 10.53, 8.36], [3.76, 6.38, 8.71], [3.78, 8.68, 9.45], [2.52, 12.97, 9.48], [2.53, 2.42, 9.81], [2.53, 4.86, 10.26], [3.78, 10.92, 10.52], [3.77, 6.84, 11.13], [3.8, 1.06, 11.45], [2.51, 8.91, 11.59], [2.52, 12.17, 12.22], [2.51, 5.35, 12.72], [3.77, 10.17, 13.2], [2.54, 2.69, 13.33], [3.77, 7.49, 13.53], [3.78, 0.5, 13.83], [3.78, 4.59, 14.66], [2.51, 11.62, 14.72], [2.51, 9.07, 15.1], [2.52, 6.57, 15.61], [3.76, 2.27, 15.52], [3.77, 13.09, 16.24], [2.52, 4.03, 16.76], [3.78, 10.66, 16.67], [3.78, 8.25, 17.11], [2.52, 1.56, 17.62], [3.79, 5.86, 17.76], [2.52, 12.28, 18.26], [3.79, 3.28, 18.79], [2.52, 9.91, 18.71], [2.52, 7.52, 19.17], [3.78, 0.79, 19.71], [2.53, 5.08, 19.81], [3.79, 11.57, 20.34], [3.79, 9.14, 20.72], [2.52, 2.56, 20.83], [3.8, 6.72, 21.15], [3.79, 4.41, 21.88], [2.52, 0.12, 21.96], [2.53, 10.67, 22.32], [2.53, 8.17, 22.67], [3.79, 2.16, 22.95], [6.32, 8.7, 2.04], [5.06, 1.58, 2.29], [5.06, 4.08, 2.64], [5.05, 6.67, 3.02], [6.32, 10.95, 3.08], [6.32, 0.11, 3.81], [5.05, 9.12, 4.18], [6.32, 2.52, 4.23], [6.32, 4.96, 4.61], [5.05, 11.59, 5.16], [6.31, 7.32, 5.27], [5.05, 0.86, 5.81], [6.31, 9.82, 6.27], [5.05, 3.26, 6.24], [5.04, 5.64, 6.69], [6.31, 12.31, 7.24], [5.04, 8.04, 7.37], [6.31, 1.54, 7.85], [6.3, 3.99, 8.25], [5.04, 10.53, 8.36], [6.3, 6.39, 8.71], [6.3, 8.68, 9.45], [5.04, 12.96, 9.46], [5.02, 2.42, 9.8], [4.99, 4.88, 10.22], [6.31, 10.93, 10.52], [6.29, 6.83, 11.12], [6.28, 1.0, 11.4], [5.04, 8.9, 11.59], [6.3, 3.5, 11.64], [5.04, 12.15, 12.23], [5.02, 5.37, 12.72], [6.3, 10.18, 13.2], [5.0, 2.66, 13.41], [6.3, 7.52, 13.53], [6.31, 0.5, 13.82], [6.3, 4.57, 14.64], [5.04, 11.63, 14.71], [5.04, 9.07, 15.09], [5.05, 6.56, 15.61], [6.31, 2.26, 15.53], [6.3, 13.08, 16.24], [5.04, 4.03, 16.74], [6.31, 10.66, 16.67], [6.31, 8.24, 17.11], [5.04, 1.57, 17.6], [6.32, 5.86, 17.76], [5.04, 12.29, 18.26], [6.31, 3.28, 18.78], [5.05, 9.91, 18.71], [5.06, 7.52, 19.16], [6.31, 0.79, 19.7], [5.06, 5.08, 19.81], [6.32, 11.57, 20.34], [6.32, 9.14, 20.72], [5.05, 2.56, 20.83], [6.33, 6.72, 21.15], [6.32, 4.42, 21.88], [5.05, 0.12, 21.96], [5.06, 10.67, 22.32], [5.06, 8.17, 22.67], [6.32, 2.15, 22.95], [1.25, 3.46, 11.59]], "top_of_the_easiest_route_A": [[0.0, 7.56, 0.28], [1.26, 2.94, 0.72], [0.0, 10.71, 0.96], [1.26, 5.5, 1.0], [1.26, 12.79, 1.4], [1.26, 6.22, 23.57], [1.26, 12.07, 23.96], [0.0, 4.14, 24.01], [1.26, 9.51, 24.25], [0.0, 0.99, 24.68], [2.53, 7.56, 0.28], [3.79, 2.94, 0.72], [2.53, 10.71, 0.96], [3.79, 5.5, 1.0], [3.79, 12.79, 1.4], [3.79, 6.22, 23.57], [3.79, 12.07, 23.96], [2.53, 4.14, 24.01], [3.79, 9.51, 24.25], [2.53, 0.99, 24.68], [5.06, 7.56, 0.28], [6.32, 2.94, 0.72], [5.06, 10.71, 0.96], [6.32, 5.5, 1.0], [6.32, 12.79, 1.4], [6.32, 6.22, 23.57], [6.32, 12.07, 23.96], [5.06, 4.14, 24.01], [6.32, 9.51, 24.25], [5.06, 0.99, 24.68], [1.27, 8.72, 2.04], [0.0, 1.59, 2.29], [-0.0, 4.09, 2.64], [0.0, 6.68, 3.01], [1.28, 10.98, 3.09], [1.28, 0.14, 3.82], [0.01, 9.14, 4.18], [1.26, 2.55, 4.24], [1.26, 4.98, 4.62], [0.02, 11.63, 5.16], [1.27, 7.34, 5.25], [0.01, 0.91, 5.82], [1.28, 9.87, 6.24], [-0.02, 3.29, 6.26], [-0.01, 5.68, 6.68], [1.28, 12.38, 7.25], [0.02, 8.1, 7.32], [1.25, 1.6, 7.89], [1.24, 4.05, 8.27], [0.05, 10.55, 8.33], [1.24, 6.47, 8.7], [1.39, 8.73, 9.52], [-0.01, 13.03, 9.48], [-0.03, 2.49, 9.85], [-0.07, 4.98, 10.2], [1.27, 10.98, 10.48], [1.25, 1.06, 11.46], [-0.01, 8.92, 11.52], [1.22, 3.6, 11.76], [-0.01, 12.14, 12.2], [-0.08, 5.58, 12.75], [1.28, 10.14, 13.1], [-0.04, 2.42, 13.44], [1.26, 7.62, 13.48], [1.24, 0.35, 13.87], [1.22, 4.42, 14.49], [-0.01, 11.52, 14.73], [-0.0, 9.04, 15.09], [-0.02, 6.45, 15.49], [1.23, 2.16, 15.57], [1.25, 12.99, 16.27], [-0.03, 4.0, 16.64], [1.25, 10.59, 16.7], [1.25, 8.16, 17.08], [-0.02, 1.5, 17.63], [1.25, 5.8, 17.73], [-0.02, 12.23, 18.28], [1.25, 3.27, 18.71], [-0.01, 9.85, 18.71], [-0.01, 7.46, 19.15], [1.25, 0.76, 19.72], [-0.01, 5.04, 19.8], [1.26, 11.54, 20.35], [1.26, 9.1, 20.72], [-0.01, 2.56, 20.79], [1.26, 6.69, 21.15], [1.26, 4.39, 21.88], [-0.01, 0.1, 21.95], [-0.0, 10.66, 22.33], [0.0, 8.16, 22.67], [1.26, 2.14, 22.93], [3.8, 8.72, 2.04], [2.53, 1.6, 2.29], [2.52, 4.09, 2.64], [2.53, 6.68, 3.01], [3.8, 10.97, 3.09], [3.8, 0.14, 3.82], [2.54, 9.14, 4.18], [3.79, 2.55, 4.24], [3.78, 4.98, 4.62], [2.54, 11.63, 5.16], [3.79, 7.34, 5.24], [2.53, 0.92, 5.82], [3.81, 9.87, 6.25], [2.51, 3.3, 6.26], [2.52, 5.7, 6.71], [3.8, 12.39, 7.25], [2.54, 8.11, 7.35], [3.78, 1.62, 7.89], [3.75, 4.07, 8.28], [2.54, 10.58, 8.33], [3.78, 6.5, 8.74], [3.89, 8.79, 9.36], [2.52, 13.03, 9.48], [2.5, 2.52, 9.86], [2.49, 5.07, 10.25], [3.77, 10.97, 10.46], [3.78, 1.07, 11.47], [3.0, 7.8, 11.4], [3.73, 3.62, 11.77], [2.52, 12.15, 12.2], [2.48, 5.62, 12.71], [3.72, 10.06, 13.1], [2.49, 2.42, 13.44], [3.82, 7.54, 13.66], [3.77, 0.35, 13.87], [3.74, 4.44, 14.49], [2.51, 11.51, 14.72], [2.51, 9.05, 15.1], [2.5, 6.44, 15.52], [3.76, 2.17, 15.56], [3.77, 12.99, 16.27], [2.5, 4.0, 16.64], [3.78, 10.6, 16.7], [3.78, 8.16, 17.08], [2.51, 1.5, 17.63], [3.77, 5.79, 17.73], [2.52, 12.23, 18.28], [3.78, 3.27, 18.71], [2.52, 9.85, 18.71], [2.52, 7.46, 19.15], [3.78, 0.76, 19.72], [2.52, 5.04, 19.8], [3.79, 11.54, 20.35], [3.79, 9.1, 20.72], [2.52, 2.56, 20.79], [3.79, 6.69, 21.14], [3.79, 4.4, 21.88], [2.52, 0.1, 21.95], [2.53, 10.66, 22.33], [2.53, 8.16, 22.67], [3.79, 2.14, 22.93], [6.32, 8.72, 2.04], [5.06, 1.59, 2.29], [5.05, 4.09, 2.64], [5.06, 6.68, 3.01], [6.33, 10.97, 3.09], [6.33, 0.13, 3.82], [5.07, 9.14, 4.18], [6.32, 2.55, 4.25], [6.31, 4.98, 4.62], [5.07, 11.63, 5.17], [6.33, 7.33, 5.24], [5.06, 0.9, 5.82], [6.34, 9.87, 6.25], [5.03, 3.29, 6.26], [5.03, 5.67, 6.68], [6.35, 12.38, 7.25], [5.07, 8.09, 7.3], [6.3, 1.6, 7.89], [6.28, 4.03, 8.26], [5.09, 10.61, 8.31], [6.27, 6.44, 8.64], [6.37, 8.75, 9.36], [5.05, 13.02, 9.49], [5.03, 2.48, 9.85], [4.98, 4.99, 10.21], [6.34, 10.97, 10.46], [6.14, 6.93, 11.06], [6.3, 1.06, 11.47], [5.07, 9.02, 11.47], [6.26, 3.61, 11.76], [5.03, 12.12, 12.2], [4.96, 5.59, 12.71], [6.32, 10.16, 13.17], [5.01, 2.41, 13.44], [6.28, 7.62, 13.51], [6.3, 0.34, 13.86], [6.27, 4.43, 14.49], [5.02, 11.51, 14.71], [5.05, 9.06, 15.12], [5.05, 6.44, 15.54], [6.29, 2.16, 15.56], [6.29, 12.99, 16.26], [5.03, 4.0, 16.64], [6.31, 10.59, 16.7], [6.32, 8.16, 17.08], [5.04, 1.5, 17.63], [6.31, 5.8, 17.73], [5.04, 12.23, 18.28], [6.3, 3.27, 18.71], [5.05, 9.85, 18.71], [5.05, 7.46, 19.15], [6.31, 0.76, 19.72], [5.05, 5.04, 19.8], [6.32, 11.54, 20.35], [6.32, 9.1, 20.72], [5.05, 2.56, 20.79], [6.32, 6.69, 21.14], [6.32, 4.4, 21.88], [5.05, 0.1, 21.96], [5.06, 10.66, 22.33], [5.06, 8.16, 22.67], [6.32, 2.14, 22.93], [1.0, 6.85, 11.09]]}, "run_times": ["search for forms and paths on the learned potential PET-MAD, 29 runs (107 to 217 atoms): 2 to 2,527 s each on 8 vCPUs (AMD EPYC, AMD EPYC 9755, Intel Xeon).", "search for forms and paths on the learned potential PET-MAD, 2 runs (215 to 217 atoms): 3,244 to 13,889 s each on 16 vCPUs (AMD EPYC 9755).", "force constants on the learned potential PET-MAD, from which DFT's optimiser starts, 34 runs (215 to 217 atoms): 92 to 522 s each on 8 vCPUs (AMD EPYC 9755).", "r²SCAN relaxations of forms, paths and saddles in the DFT code, 43 runs (215 to 217 atoms): 11 to 96 s each on one H100.", "r²SCAN single point, with a search for lower electronic states, in the DFT code, 29 runs (215 to 217 atoms): 59 to 93 s each on one H100.", "PBEsol stresses of the perfect crystal, for its lattice, in the DFT code (1 atoms): 4 s on 16 vCPUs (AMD EPYC).", "PBEsol single point, with a search for lower electronic states, in the DFT code, 12 runs (215 to 217 atoms): 27 to 34 s each on one H100.", "RPBE stresses of the perfect crystal, for its lattice, in the DFT code (1 atoms): 5 s on 16 vCPUs (AMD EPYC).", "RPBE single point, with a search for lower electronic states, in the DFT code, 12 runs (215 to 217 atoms): 29 to 41 s each on one H100.", "r²SCAN single point, with a search for lower electronic states, in the DFT code, 4 runs (107 to 216 atoms): 30 to 52 s each on one H200.", "PBEsol single point, with a search for lower electronic states, in the DFT code (216 atoms): 29 s on one H200.", "RPBE single point, with a search for lower electronic states, in the DFT code (216 atoms): 28 s on one H200.", "r²SCAN relaxations of forms, paths and saddles in the DFT code, 8 runs (107 to 109 atoms): 58 to 1,344 s each on 8 vCPUs (AMD EPYC).", "r²SCAN single point, with a search for lower electronic states, in the DFT code, 4 runs (108 to 109 atoms): 359 to 371 s each on 16 vCPUs (AMD EPYC).", "PBEsol single point, with a search for lower electronic states, in the DFT code, 7 runs (107 to 109 atoms): 307 to 333 s each on 8 vCPUs (AMD EPYC).", "RPBE single point, with a search for lower electronic states, in the DFT code, 7 runs (107 to 109 atoms): 325 to 412 s each on 8 vCPUs (AMD EPYC)."]}